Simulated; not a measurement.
{"formula": "SnSe2", "space_group": "P-3m1", "property": "lattice thermal conductivity", "of": {"temperature_K": 300}, "method": {"name": "the phonons' Boltzmann equation with three-phonon, four-phonon and isotope scattering, and wave-like tunnelling between branches, on forces from r²SCAN+rVV10", "program": "The DFT code, phono3py 4.13 and FourPhonon 1.3, with our own scripts for the force constants", "known_error": "In our test of r²SCAN+rVV10 near 300 K on 14 crystals of layers or chains, and none of molecules, it was typically a factor of 1.4 from the measured value, and mostly too high."}, "notes": ["The conductivity is a mean over directions, for the perfect lattice as it is at 0 K, whether or not that survives to this temperature.", "The force constants were fitted to the forces in 96 randomly displaced supercells, with Born charges found by perturbation theory with r²SCAN.", "Across weak bonds the value is the least sure: in three layered crystals, other random supercells moved it by 11 to 24%, and the ratio of the best direction to the worst by up to 37%.", "The strongest bonds set the cubic forces' share, which says little of a loosely held atom.", "The carriers' medians are weighted by the heat that each mode carries, and that of the free path needn't be the product of the other two. These medians follow whichever modes still carry the heat, so more scattering can raise them.", "The carriers' speed along a direction is only its part that way, and the figures that name no direction are of the mean.", "Branches are counted from the lowest at each wavevector.", "The phonons' mesh has 5,733 wavevectors, and a listed mode's share of the heat is that of all its equivalent wavevectors together. The modes nearest Γ also stand for the longer waves that the mesh misses, so their shares, and those of the lowest frequencies, depend on the mesh.", "Tunnelling between branches is in the conductivity, and is left out of the shares of the heat and of the medians. Tunnelling isn't calculated again for any figure in grains, with one isotope or without four-phonon scattering.", "The grains' walls are taken to scatter every phonon.", "Wavevectors q are in the reciprocal axes of the conventional cell.", "The values leave out spin–orbit coupling."], "caution": "The crystal's structure or ground state is in some doubt; see the notes after the results.", "values": {"conductivity_W_per_m_K": 7.0, "conductivity_by_axis_W_per_m_K": {"a": 9.7, "b": 9.7, "c": 1.5}, "isotopically_pure_conductivity_W_per_m_K": 7.1, "conductivity_in_100_nm_grains_W_per_m_K": 4.6, "lattice_thermal_diffusivity_mm2_per_s": 4.6, "isochoric_heat_capacity_MJ_per_m3_K": 1.51, "heat_carriers": {"median_free_path_nm": 31, "median_speed_km_per_s": 2.3, "median_lifetime_ps": 11, "percent_of_heat_capacity_that_carries_half_the_heat": 3.3}, "heat_carriers_along_the_best_direction": {"median_speed_km_per_s": 2.0, "median_lifetime_ps": 10, "percent_of_heat_capacity_that_carries_half_the_heat": 2.2}, "heat_carriers_along_the_worst_direction": {"median_speed_km_per_s": 1.3, "median_lifetime_ps": 79, "percent_of_heat_capacity_that_carries_half_the_heat": 0.1}, "frequency_below_which_heat_is_carried_cm-1": {"50%": 53, "90%": 117}, "percent_of_heat_by_frequency_cm-1": {"0 to 20": 11, "20 to 40": 27, "40 to 60": 17, "60 to 80": 14, "80 to 100": 14, "100 to 120": 7, "120 to 140": 3, "140 to 160": 2, "over 160": 4}, "percent_of_heat_by_branch": {"1": 15, "2": 32, "3": 43, "4": 3, "5": 2, "6": 1, "7 to 9": 3}, "modes_that_carry_the_most_heat": [{"branch": 3, "at": "q = (1/21, 0, 1/13)", "equivalent_wavevectors": 6, "frequency_cm-1": 22, "speed_km_per_s": 4.1, "lifetime_ps": 140, "percent_of_heat": 3.1}, {"branch": 3, "at": "q = (1/21, 0, 0)", "equivalent_wavevectors": 6, "frequency_cm-1": 21, "speed_km_per_s": 4.3, "lifetime_ps": 110, "percent_of_heat": 3.0}, {"branch": 2, "at": "q = (1/21, 0, 0)", "equivalent_wavevectors": 6, "frequency_cm-1": 13, "speed_km_per_s": 2.6, "lifetime_ps": 180, "percent_of_heat": 1.9}, {"branch": 2, "at": "q = (0, 1/21, 1/13)", "equivalent_wavevectors": 6, "frequency_cm-1": 13, "speed_km_per_s": 2.4, "lifetime_ps": 220, "percent_of_heat": 1.6}, {"branch": 3, "at": "q = (0, 0, 1/13)", "equivalent_wavevectors": 2, "frequency_cm-1": 9, "speed_km_per_s": 2.2, "lifetime_ps": 650, "percent_of_heat": 1.5}, {"branch": 3, "at": "q = (1/21, 1/21, 1/13)", "equivalent_wavevectors": 12, "frequency_cm-1": 36, "speed_km_per_s": 4.0, "lifetime_ps": 38, "percent_of_heat": 1.3}, {"branch": 3, "at": "q = (0, 1/21, 1/13)", "equivalent_wavevectors": 6, "frequency_cm-1": 22, "speed_km_per_s": 4.1, "lifetime_ps": 60, "percent_of_heat": 1.3}, {"branch": 3, "at": "q = (1/21, 0, 2/13)", "equivalent_wavevectors": 6, "frequency_cm-1": 24, "speed_km_per_s": 3.4, "lifetime_ps": 100, "percent_of_heat": 1.2}], "heat_capacity_weighted_anharmonic_linewidth_percent_of_frequency": 1.5, "cubic_forces_at_classical_thermal_displacements_percent_of_harmonic": 17, "four_phonon_percent_of_heat_carrying_phonons_scattering": 5, "tunnelling_percent_of_conductivity": 1}, "structure": {"cell": {"a": 3.825, "c": 6.233}, "sites": [["Sn", "1a", 0, 0, 0], ["Se", "2d", "1/3", "2/3", 0.2529]], "relaxed_in": "r²SCAN+rVV10", "starting_structure": "a measured one from the Crystallography Open Database"}, "measured": ["The measured thermal conductivity of the lattice is 0.9 W/(m K), along c, at 300 K, by the laser flash method, on a single crystal (Pham et al., ACS Applied Energy Materials, 2020).", "The measured thermal conductivity of the lattice is 6.9 W/(m K), in the basal plane, at 300 K, by the laser flash method, on a single crystal (Pham et al., ACS Applied Energy Materials, 2020).", "Defects scatter too, so a real sample's value tends to lie below a perfect crystal's."], "ground_state": {"method": "r²SCAN+rVV10", "program": "dft", "energy_above_hull_meV_per_atom": 0, "magnetic_order": "none"}, "notes_on_the_results": {"notes": ["The conductivity would be 5% higher without four-phonon scattering, and 4% lower in the relaxation-time approximation.", "Our own correction for the longest sound waves, which phono3py's mesh samples poorly, gives 6% of the conductivity.", "A separate calculation of its harmonic spectrum, by frozen waves, found no imaginary mode at its own wavevectors.", "The remaining notes are on the crystal's structure and ground state.", "At its size, the gap in r²SCAN+rVV10 is typically 20 to 40% too narrow, by our tests, and can be under half the real one."]}, "run_times": {"this_property": ["Drawing of randomly displaced supercells: 1 s on 4 vCPUs (Intel Xeon).", "r²SCAN+rVV10 single point, 52 runs: from 12 s (21 atoms, 18 k-points) to 71 s (30 atoms, 24 k-points) on 16 vCPUs, summing to 23 min.", "r²SCAN+rVV10 single point, 48 runs: from 30 s (18 atoms, 18 k-points) to 2.0 min (27 atoms, 9 k-points) on 4 vCPUs, summing to 50 min.", "r²SCAN DFPT permittivity and Born charges with their ground state (3 atoms, 320 k-points, 1,568-point k-mesh for the field's response in a reduced basis): 5.7 min on 4 vCPUs (Intel Xeon).", "phono3py and FourPhonon, phonon Boltzmann transport with three-phonon scattering and randomly sampled four-phonon processes, after a fit of force constants to given forces (3 atoms, 5,733 three-phonon q-points): 6.8 min on 16 vCPUs (AMD EPYC).", "Together these used 12 vCPU-hours."]}}